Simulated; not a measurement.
{"formula": "CaAg6F8", "space_group": "R-3", "property": "dielectric response", "method": {"name": "r²SCAN perturbation theory, at 0 K", "program": "dft", "known_error": "In our tests against measurements, in r²SCAN, electronic permittivities under 5, in transition metals' compounds, were typically 10% off (4 crystals), and static ones under 20 were 4% off (85, mostly measured at room temperature)."}, "notes": ["In our tests on crystals that have gaps under 1.5 eV and no Pb or Bi, the electronic permittivity was up to 40% off.", "The indices and the reflectance, at normal incidence, hold well below the gap and above the vibrations, and the polarisability is by Clausius and Mossotti's relation. A single permittivity is a mean over directions, and the single index and the reflectance follow from the mean electronic permittivity. The principal indices are listed lowest first, and the birefringence is their spread.", "Tensors have x along a and y in the plane of a and b, and a Born tensor is that of the atom at its site's listed position, with a row for each direction of the field. An element's sites are numbered in the structure's order.", "The listed frequencies are harmonic, at Γ and transverse, with each degenerate set given once. Stability away from Γ wasn't calculated.", "The remaining notes are on the crystal's structure and ground state.", "r²SCAN puts Cu's and Ag's filled d levels too high, so such a compound's gap is typically 1 to 2 eV too narrow, and can close."], "caution": "Some of these results are doubtful; see the notes after them.", "structure": {"cell": {"a": 9.761, "c": 7.941}, "sites": [["Ag", "18f", -0.006, 0.2221, 0.3642], ["Ca", "3a", 0, 0, 0], ["F", "6c", 0, 0, 0.3049], ["F", "18f", 0.0472, 0.8031, 0.1074]], "relaxed_in": "r²SCAN", "starting_structure": "a calculated one from the Alexandria database"}, "values": {"static_permittivity": 15.3, "electronic_permittivity": 3.55, "ionic_permittivity": 11.7, "refractive_index": 1.88, "principal_refractive_indices": [1.882, 1.885, 1.885], "birefringence": 0.003, "reflectance_below_the_gap": 0.094, "electronic_polarisability_Å3_per_formula_unit": 24.0, "static_permittivity_tensor": [[11.0, 0, 0], [0, 11.0, 0], [0, 0, 23.9]], "electronic_permittivity_tensor": [[3.55, 0, 0], [0, 3.55, 0], [0, 0, 3.54]], "born_charges_e": [{"site": "Ag", "mean": 1.32, "tensor": [[1.32, -0.14, 0.05], [-0.22, 1.46, 0.12], [0.01, 0.12, 1.18]]}, {"site": "Ca", "mean": 2.64, "tensor": [[2.62, -0.08, 0], [0.08, 2.62, 0], [0, 0, 2.69]]}, {"site": "F1", "mean": -1.26, "tensor": [[-1.38, -0.17, 0], [0.17, -1.38, 0], [0, 0, -1.04]]}, {"site": "F2", "mean": -1.34, "tensor": [[-1.33, 0.08, -0.13], [0.02, -1.4, -0.05], [-0.21, -0.08, -1.28]]}], "infrared_active_frequencies_cm-1": [33, 42, 55, 61, 115, 117, 199, 202, 215, 229, 245, 301, 304, 334], "permittivity_that_each_adds": [0.85, 1.84, 0.39, 2.97, 1.55, 1.32, 0.01, 0.3, 0.19, 1.09, 0.43, 0.75, 0.0, 0.02], "other_optical_frequencies_cm-1": [30, 46, 58, 68, 84, 108, 115, 144, 200, 224, 234, 299, 332, 365], "highest_polar_longitudinal_frequency_cm-1": 375}, "ground_state": {"method": "r²SCAN", "program": "dft", "energy_above_hull_meV_per_atom": 63, "magnetic_order": "none"}, "notes_on_the_results": {"notes": ["The least direct gap is only 1.17 eV in r²SCAN, whose gaps are usually too narrow, so the electronic permittivity and the figures that grow with it may be too large. In our tests r²SCAN's ε∞ was 7% above measurement in GaAs, but 29% in Cu₂O, whose band edge has d states.", "Of the 11.7 that the ions add to the mean permittivity, 2.97 comes from the vibration at 61 cm⁻¹ (kinetic energy 58% Ag and 33% F), 1.84 from that at 42 cm⁻¹ (81% Ag and 18% F) and 1.55 from that at 115 cm⁻¹ (80% F and 19% Ag). The lowest vibration that adds 0.1 or more is at 33 cm⁻¹ (74% Ag and 23% F), and adds 0.85. The polar vibrations' mean frequency, weighted by what each adds and taken over inverse squares, is 62 cm⁻¹.", "The lowest optical vibration's kinetic energy is 87% Ag and 13% F, and the highest one's 99% F.", "The structure's symmetry forbids piezoelectricity."]}, "run_times": {"this_property": ["r²SCAN DFPT Γ-point phonons, permittivity and Born charges with their ground state (15 atoms, 100 k-points, further k-points of its own for the field's response): 1.7 min on 16 vCPUs (Intel Xeon)."]}}